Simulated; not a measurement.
{"material": "amorphous Sn₄₅Zn₂₃Ge₂₁Si₁₁ oxide", "family": "amorphous oxide semiconductors", "design": {"base": "Sn", "second": "Zn", "second_percent": 23, "third": "Si", "third_percent": 11, "fourth": "Ge", "fourth_percent": 21}, "nominal_atomic_percent": {"Ge": 7.58, "O": 63.9, "Si": 3.97, "Sn": 16.25, "Zn": 8.3}, "method": "One cell of this glass, which learned potentials quenched from the melt and DFT then relaxed. One cell's values scatter about the glass's. Springs kept the hot anions from pairing. So fast a quench leaves more disorder than a real glass has, and the composition may really crystallise or unmix. VASP then calculated the cells in r²SCAN+rVV10 at one k-point, without spin. A learned potential proposes how the ions follow a strain or a field, and directions in which it slides are pinned. That can leave one cell's modulus a fifth too high. The moduli are Voigt's averages, an upper bound. Neighbours are counted within 1.32 times the cation's usual distance to its three nearest anions, and their means are over the cations. The mean bond length averages each kind of bond's median. The formation energy is from the elements' crystals and molecules, with no correction. The electrons' responses are plain r²SCAN's. The spectrum is of independent electrons on a finer mesh, with the empty bands raised by HSE06's shift. Tauc's line is fitted where α is 30,000 to 200,000 per cm, and no gap is given where it ends well below the cells' lowest transitions. The index is at 633 nm, from ε∞ in a finite field, with that spectrum's dispersion.", "check_against_measurements": {"summary": "Against measurements on dense films and bulk glasses of oxides and oxynitrides, this method's mean error, and its root-mean-square error in a change, were: density 1% low and 5% (45 cases); Young's modulus 18% low and 21% (29 cases); index 1% high and 3% (34 cases); dielectric constant κ 3% low and 37% (76 cases); Tauc gap 13% low and 23% (31 cases, and 1 with no value). Over amorphous materials of all sorts, they were 1% high and 2% for 50 bond lengths, and 1% high and 13% for 53 coordination numbers. No formation energy or thermal conductivity was compared.", "properties": {"density": {"bar": "met", "least_change_taken_as_resolved": "12%"}, "Young's modulus": {"bar": "missed, with an error in a change of 21% (23% among films), against a bar of 11% and 64% for predicting no change", "least_change_taken_as_resolved": "26%"}, "refractive index": {"bar": "missed, with an error in a change of 4.1% among films, against a bar of 3.5% and 19% for predicting no change", "least_change_taken_as_resolved": "7%"}, "dielectric constant κ": {"bar": "missed, with an error in a change of 37% (45% among films), against a bar of 15% and 90% for predicting no change", "least_change_taken_as_resolved": "57%"}, "mean bond length": {"bar": "missed, with an error in a change of 2.7% among films, against a bar of 2% and 22% for predicting no change", "least_change_taken_as_resolved": "4%"}, "mean coordination number": {"bar": "missed, with an error in a change of 13% (15% among films), against a bar of 10% and 69% for predicting no change", "least_change_taken_as_resolved": "17%"}}}, "atoms_in_the_cell": {"Ge": 7, "O": 63, "Si": 4, "Sn": 16, "Zn": 9}, "density_g_per_cm3": 5.301, "youngs_modulus_gpa": 97.234, "mean_coordination": 4.972, "mean_bond_length_angstrom": 1.953, "formation_energy_ev_per_atom": -1.84, "static_dielectric_constant": 11.224, "refractive_index": 1.9, "bulk_modulus_gpa": 82.34, "shear_modulus_gpa": 37.306, "electronic_dielectric_constant": 3.482, "hse06_gap_between_levels_at_gamma_ev": 2.935, "failures": [], "structure_from_the_learned_potential": {"cubic_cell_side_angstrom": 10.896, "positions_angstrom": {"Ge": [[8.938, 10.044, 10.081], [9.245, 4.606, 0.507], [7.651, 0.326, 7.135], [3.887, 2.377, 7.875], [1.821, 0.011, 6.302], [0.485, 5.552, 4.875], [5.703, 1.814, 0.09]], "O": [[9.07, 4.984, 8.266], [10.705, 7.191, 7.555], [4.001, 0.802, 8.604], [10.023, 8.741, 9.55], [9.142, 2.09, 2.267], [2.763, 4.333, 0.923], [6.611, 5.493, 9.127], [7.98, 3.035, 7.084], [2.576, 6.693, 1.859], [8.91, 6.266, 10.83], [4.493, 3.672, 3.394], [1.8, 4.176, 4.357], [2.273, 8.007, 8.225], [3.257, 5.473, 6.933], [1.278, 1.822, 10.681], [3.226, 0.664, 2.02], [4.921, 0.398, 3.986], [0.124, 5.892, 3.152], [7.811, 7.852, 8.151], [3.527, 9.784, 10.465], [8.688, 3.321, 10.414], [0.581, 9.695, 5.84], [5.835, 5.212, 1.258], [5.565, 4.859, 5.984], [1.502, 10.577, 8.093], [5.385, 7.656, 0.822], [3.458, 10.075, 6.444], [9.572, 5.655, 5.202], [1.543, 6.903, 5.267], [3.755, 5.925, 9.67], [7.545, 9.162, 10.71], [4.007, 6.389, 4.284], [5.225, 3.485, 8.292], [0.007, 3.999, 0.726], [8.54, 0.064, 8.601], [7.048, 5.592, 3.893], [0.848, 8.905, 3.283], [3.634, 9.174, 3.37], [1.209, 2.424, 2.477], [5.754, 0.16, 0.782], [6.72, 1.873, 9.626], [6.178, 1.232, 6.806], [10.603, 0.354, 3.872], [7.769, 10.519, 3.238], [6.676, 9.716, 6.74], [4.046, 2.31, 0.062], [1.222, 1.661, 6.317], [0.892, 5.381, 9.454], [0.612, 4.723, 6.554], [9.36, 8.915, 4.48], [7.121, 2.592, 4.174], [2.324, 0.427, 4.445], [10.024, 2.901, 4.9], [8.391, 4.757, 2.015], [5.323, 8.913, 8.789], [2.484, 3.251, 8.429], [9.858, 0.127, 0.271], [6.661, 8.437, 4.467], [3.95, 2.606, 6.088], [5.54, 7.281, 6.894], [8.795, 0.52, 5.876], [6.349, 2.377, 1.635], [8.216, 7.796, 2.462]], "Si": [[7.969, 8.921, 3.616], [10.803, 9.658, 4.339], [6.438, 8.42, 7.669], [3.48, 10.78, 3.4]], "Sn": [[2.396, 7.674, 3.58], [9.556, 4.124, 6.514], [9.312, 6.869, 8.939], [3.681, 4.428, 5.132], [5.854, 6.709, 4.946], [10.651, 1.763, 1.102], [1.57, 6.19, 7.767], [3.315, 9.702, 8.464], [1.747, 3.743, 10.159], [4.922, 5.493, 8.088], [7.394, 3.663, 8.931], [8.784, 1.377, 4.081], [4.093, 6.023, 0.72], [5.529, 9.346, 10.771], [0.973, 2.119, 4.415], [6.505, 4.011, 2.765]], "Zn": [[7.209, 6.854, 1.063], [0.381, 9.007, 7.979], [6.257, 0.669, 2.653], [8.989, 6.14, 3.342], [6.271, 2.957, 5.92], [5.125, 10.842, 5.827], [2.889, 0.663, 0.038], [3.394, 2.68, 2.025], [1.31, 4.907, 2.083]]}}, "structure_relaxed_by_dft": {"cubic_cell_side_angstrom": 10.884, "positions_angstrom": {"Ge": [[8.925, 10.04, 10.074], [9.232, 4.6, 0.508], [7.642, 0.353, 7.135], [3.905, 2.358, 7.865], [1.824, 0.017, 6.308], [0.467, 5.54, 4.866], [5.699, 1.804, 0.083]], "O": [[9.049, 4.984, 8.248], [10.689, 7.187, 7.539], [4.019, 0.787, 8.614], [10.015, 8.735, 9.551], [9.144, 2.116, 2.266], [2.76, 4.332, 0.911], [6.611, 5.497, 9.122], [7.984, 3.002, 7.087], [2.57, 6.69, 1.868], [8.899, 6.26, 10.82], [4.486, 3.67, 3.388], [1.799, 4.173, 4.343], [2.282, 7.993, 8.217], [3.255, 5.459, 6.926], [1.273, 1.817, 10.653], [3.215, 0.645, 2.015], [4.919, 0.413, 3.985], [0.111, 5.889, 3.144], [7.814, 7.839, 8.124], [3.517, 9.754, 10.462], [8.683, 3.311, 10.395], [0.577, 9.685, 5.851], [5.819, 5.187, 1.236], [5.574, 4.861, 5.983], [1.508, 10.575, 8.101], [5.366, 7.647, 0.84], [3.464, 10.059, 6.443], [9.534, 5.64, 5.199], [1.529, 6.891, 5.274], [3.756, 5.921, 9.658], [7.524, 9.149, 10.678], [3.991, 6.387, 4.288], [5.226, 3.491, 8.295], [0.009, 3.994, 0.723], [8.557, 0.077, 8.589], [7.016, 5.601, 3.868], [0.856, 8.9, 3.291], [3.644, 9.159, 3.398], [1.219, 2.414, 2.473], [5.745, 0.15, 0.781], [6.721, 1.857, 9.604], [6.155, 1.242, 6.808], [10.595, 0.357, 3.872], [7.769, 10.519, 3.23], [6.676, 9.718, 6.734], [4.039, 2.308, 0.067], [1.222, 1.673, 6.324], [0.889, 5.364, 9.42], [0.609, 4.703, 6.544], [9.35, 8.904, 4.481], [7.122, 2.598, 4.164], [2.324, 0.428, 4.451], [10.022, 2.895, 4.897], [8.37, 4.756, 2.012], [5.324, 8.895, 8.783], [2.498, 3.236, 8.417], [9.827, 0.14, 0.292], [6.644, 8.44, 4.454], [3.957, 2.602, 6.075], [5.532, 7.286, 6.883], [8.772, 0.517, 5.856], [6.362, 2.372, 1.621], [8.206, 7.798, 2.448]], "Si": [[7.962, 8.92, 3.61], [10.791, 9.651, 4.347], [6.439, 8.417, 7.658], [3.48, 10.767, 3.403]], "Sn": [[2.393, 7.665, 3.59], [9.545, 4.111, 6.511], [9.308, 6.865, 8.935], [3.676, 4.421, 5.131], [5.84, 6.71, 4.94], [10.646, 1.776, 1.101], [1.566, 6.194, 7.736], [3.315, 9.683, 8.46], [1.754, 3.736, 10.137], [4.922, 5.496, 8.077], [7.379, 3.657, 8.919], [8.781, 1.384, 4.07], [4.08, 6.017, 0.723], [5.515, 9.325, 10.762], [0.982, 2.117, 4.414], [6.495, 4.004, 2.754]], "Zn": [[7.194, 6.828, 1.064], [0.373, 9.008, 7.982], [6.25, 0.672, 2.649], [8.967, 6.146, 3.338], [6.262, 2.952, 5.896], [5.138, 10.807, 5.812], [2.881, 0.654, 0.034], [3.387, 2.668, 2.03], [1.308, 4.909, 2.078]]}}, "run_times": ["melt and quench on the learned potential PET-MAD-S 1.6, 6 runs (97 to 100 atoms): 2,184 to 4,603 s each on 16 vCPUs (AMD EPYC, Intel Xeon).", "r²SCAN+rVV10 relaxation in VASP, 6 runs (97 to 100 atoms): 645 to 2,430 s each on 16 vCPUs (AMD EPYC, Intel Xeon).", "r²SCAN response to a field in VASP, 4 runs (97 to 100 atoms): 1,670 to 2,857 s each on 16 vCPUs (AMD EPYC, Intel Xeon).", "r²SCAN+rVV10 force constants in VASP, 4 runs (97 to 100 atoms): 1,416 to 2,252 s each on 16 vCPUs (AMD EPYC, Intel Xeon).", "r²SCAN+rVV10 elastic constants in VASP, 6 runs (97 to 100 atoms): 1,939 to 2,373 s each on 16 vCPUs (AMD EPYC, Intel Xeon).", "HSE06 levels in VASP, 4 runs (97 to 100 atoms): 208 to 453 s each on 16 vCPUs (AMD EPYC, Intel Xeon).", "r²SCAN optical spectrum in VASP, 4 runs (97 to 100 atoms): 1,069 to 1,928 s each on 16 vCPUs (AMD EPYC, Intel Xeon)."]}